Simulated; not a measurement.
{"material": "amorphous SiO₂/largely crystalline HfO₂ with an oxide layer of 75% Ac and 25% Y", "family": "dipole layers between amorphous silica and largely crystalline hafnia", "design": {"dopant": "Y", "codopant": "Ac", "share": 75}, "added_cations_1e14_per_cm2": {"Ac": 5.44, "Y": 1.81}, "method": "Learned potentials made this structure. NEP89 quenched the two films, and PET-MAD relaxed them, and then, with every mass set to 25 u, melted the middle of the stack at 5000 K, held it at 3200 K for 4.5 ps, cooled it to 1400 K in 9 ps and then to 100 K, and relaxed it. r²SCAN at 500 eV (PAW, Γ point, dipole correction) then relaxed it for up to 12 steps, towards 0.12 eV/Å. Atoms tagged 0 stayed where the potentials put them, and those tagged 2 moved as one body. The undoped stacks' and crystalline oxides' values were calculated beforehand in the DFT code, with the same PAW files. A threshold shift is the vacuum step of a blank, which is the same stack with a layer of HfO₂, less this stack's.", "check_against_measurements": "This method missed its check: for six elements, differences between mean shifts were 0.32 V off, where 0.25 was allowed and predicting no change gives 0.44. That supports a large change's direction, and not its size. The other quantities are unchecked. No measured shift was compared for Ac. Measured with Y alone, in other stacks: −0.14 V for 0.1 nm of its oxide, and −0.22 V for 0.7 nm (Zheng et al., IEEE Transactions on Electron Devices, 2022).", "limits": "There is no silicon channel, gate metal or fixed charge, and the layer was put at the interface by hand. The potentials have no explicit long-range electrostatics. PET-MAD's energies favour large dipoles more than r²SCAN's do, so it probably exaggerates differences between layers. The slab's free faces can set its gap. The melt's height is fixed by an assumed volume for each oxide, which the added thickness mostly repeats.", "note": "This is one small glass. Its step scatters from glass to glass by 0.6 to 1.2 V, depending on the layer, so only the mean of many is a prediction. A state's shares are as the DFT code divides it among the atoms, and another division would give other shares.", "zero_of_the_shifts": "The blank only adds HfO₂ to HfO₂, which should shift nothing, yet its vacuum step lies 0.26 ± 0.05 V from that of the stack with no layer, for an unknown cause. So the zero of these shifts is unsure by about that much, and those from the blank were mostly more negative than the measured ones.", "threshold_shift_of_all_cells_V": {"mean": -0.555, "standard_error": 0.07, "cells": 128, "mean_from_the_stack_with_no_layer": -0.291}, "r2SCAN": {"vacuum_step_hafnia_less_silica_eV": -2.012, "slab_gap_eV": 2.687, "highest_filled_state_shares": {"O": 0.92, "Si": 0.01, "Hf": 0.01, "Ac": 0.06, "Y": 0.0}, "lowest_empty_state_shares": {"O": 0.47, "Si": 0.0, "Hf": 0.53, "Ac": 0.0, "Y": 0.0}, "threshold_shift_V": 0.39, "largest_force_left_eV_per_angstrom": 0.11, "dopants": {"Ac": {"effective_coordination_number": 5.29, "oxygen_bond_angstrom": 2.54, "share_of_its_oxygens_on_Si": 0.57, "share_of_its_oxygens_on_Hf": 0.48}, "Y": {"effective_coordination_number": 4.84, "oxygen_bond_angstrom": 2.229, "share_of_its_oxygens_on_Si": 0.3, "share_of_its_oxygens_on_Hf": 0.7}}, "Si_O_Si_bridges": 41, "oxygens_on_one_Si": 14, "O_O_bonds": 0}, "structure_from_the_learned_potentials": {"cell_angstrom": [10.5, 10.5, 30.0], "elements": "O Si O Si O O O Si Si Si Si O O O O O O O Si O O O O O O O O Si Si O O O Si Si Si Si O O O O O Si O Si Si O O Si O O O Si Si Si O O Si O O O O O O O O O O Si Si O O Si O O O O Hf O Hf O Hf O O O O O O O Hf O O O O Hf O Hf Hf Hf Hf Hf O O O O O O O O Hf Hf O O O O O O O O Hf Hf O O Hf O Hf O O Hf O Hf O Hf O O Hf O Hf O Hf Hf O Hf O O O Ac O O O Ac O Ac Y O Ac Ac O O Ac O O O O Y", "tags": "11100011011101111000110011011101001011001111000111100000000100000100000112211211111112122112122122112222121111211122211212222222211211212212112211111111111111111111", "positions_angstrom": [[8.392, 5.797, 12.511], [2.534, 1.666, 12.476], [7.044, 2.278, 10.434], [8.991, 2.382, 6.576], [5.299, 9.043, 7.476], [9.316, 6.219, 5.49], [2.856, 2.984, 13.31], [8.965, 9.896, 10.972], [4.609, 7.704, 8.059], [0.452, 4.894, 10.654], [7.178, 2.334, 12.081], [3.021, 0.21, 13.076], [9.418, 9.768, 7.838], [9.818, 7.725, 13.466], [7.269, 5.312, 10.126], [3.482, 7.41, 11.84], [4.105, 5.296, 9.944], [3.86, 3.095, 8.364], [1.38, 1.75, 6.936], [6.755, 5.609, 5.483], [1.86, 9.982, 10.265], [4.801, 7.739, 9.685], [10.026, 8.776, 5.49], [5.055, 3.831, 6.224], [6.716, 3.87, 12.396], [8.933, 0.676, 9.953], [8.08, 2.36, 7.93], [4.457, 6.607, 10.867], [9.924, 6.2, 12.944], [1.298, 5.682, 16.527], [10.437, 7.407, 7.688], [8.692, 2.156, 12.704], [5.292, 5.45, 6.157], [2.692, 6.386, 6.508], [2.546, 0.754, 9.651], [8.342, 5.941, 9.116], [5.726, 6.249, 11.865], [9.804, 5.43, 9.657], [0.071, 2.704, 6.849], [8.96, 0.892, 5.872], [1.777, 4.367, 9.882], [10.27, 2.597, 12.829], [0.54, 6.198, 11.696], [9.545, 1.809, 18.075], [9.948, 10.167, 6.34], [8.339, 5.241, 7.676], [8.464, 3.611, 5.658], [7.699, 1.423, 9.219], [9.728, 10.123, 12.346], [0.505, 1.084, 18.428], [3.079, 1.706, 10.894], [4.161, 2.634, 6.842], [5.199, 0.071, 7.991], [8.218, 5.172, 6.056], [0.951, 0.298, 6.337], [2.693, 2.35, 6.17], [10.4, 7.28, 6.057], [2.547, 5.174, 7.601], [3.906, 0.121, 8.969], [9.976, 8.78, 10.206], [8.208, 7.57, 8.957], [5.4, 6.366, 7.524], [3.919, 6.022, 5.473], [6.625, 0.3, 8.698], [1.715, 1.569, 8.499], [10.385, 3.793, 11.7], [4.995, 1.237, 6.864], [9.597, 8.398, 8.688], [3.162, 4.442, 8.928], [3.12, 7.67, 7.402], [1.366, 6.71, 5.656], [7.047, 5.304, 11.731], [6.95, 8.703, 16.31], [1.705, 9.793, 24.522], [1.706, 6.296, 24.527], [8.042, 3.853, 20.209], [3.245, 4.609, 20.355], [1.704, 2.793, 24.523], [7.905, 7.439, 17.508], [0.214, 6.333, 20.962], [4.435, 1.178, 20.255], [2.89, 6.752, 19.681], [8.576, 8.735, 18.845], [5.17, 6.26, 20.856], [2.867, 2.522, 20.485], [4.11, 4.546, 22.513], [9.681, 3.459, 18.208], [9.36, 4.551, 22.512], [2.856, 8.044, 24.098], [5.389, 8.198, 18.684], [0.153, 9.787, 20.861], [9.364, 8.043, 22.514], [9.015, 6.728, 16.08], [2.853, 1.044, 24.095], [6.631, 1.046, 22.71], [1.355, 6.513, 18.273], [0.27, 9.794, 22.993], [5.521, 6.295, 22.997], [4.316, 8.106, 20.271], [9.4, 7.832, 20.369], [9.357, 1.05, 22.51], [1.385, 4.546, 22.708], [9.397, 9.798, 24.461], [9.395, 2.798, 24.463], [6.99, 5.678, 17.916], [9.398, 6.295, 24.469], [2.958, 2.469, 16.359], [9.882, 6.364, 18.72], [0.39, 7.415, 15.43], [10.01, 4.591, 20.041], [6.635, 4.547, 22.707], [7.908, 6.524, 20.473], [1.49, 4.595, 19.412], [6.397, 3.175, 16.305], [4.107, 1.045, 22.513], [6.958, 6.295, 24.526], [4.148, 9.796, 24.471], [2.878, 10.288, 19.938], [4.616, 3.452, 16.996], [8.102, 1.046, 24.095], [8.468, 1.228, 19.222], [4.148, 6.293, 24.466], [8.107, 8.044, 24.097], [1.39, 8.045, 22.707], [2.853, 4.543, 24.097], [6.954, 2.797, 24.524], [6.638, 8.044, 22.709], [5.517, 2.796, 22.997], [6.956, 9.794, 24.524], [8.04, 2.004, 20.903], [2.132, 7.873, 14.478], [5.518, 9.794, 22.998], [4.925, 1.395, 18.37], [5.339, 9.889, 20.866], [0.268, 2.796, 22.994], [5.972, 2.502, 20.897], [8.105, 4.546, 24.096], [1.382, 1.045, 22.706], [1.242, 0.88, 20.277], [0.27, 6.296, 22.997], [4.644, 4.326, 18.992], [6.592, 5.217, 19.762], [4.112, 8.051, 22.516], [4.144, 2.795, 24.465], [1.239, 8.217, 17.3], [8.562, 3.93, 15.937], [3.942, 9.501, 16.291], [9.054, 1.569, 16.582], [7.505, 9.365, 11.355], [1.802, 0.043, 16.218], [10.5, 2.937, 14.394], [5.182, 9.856, 11.733], [2.061, 4.036, 15.031], [0.122, 5.518, 14.222], [4.409, 7.531, 14.966], [1.381, 8.839, 12.228], [0.895, 1.524, 12.374], [10.393, 2.638, 20.855], [8.2, 9.63, 14.127], [10.388, 9.427, 15.316], [6.334, 1.179, 12.77], [5.818, 8.82, 13.673], [4.033, 4.977, 15.868], [5.597, 9.978, 17.477]]}, "structure_after_r2SCAN": {"cell_angstrom": [10.5, 10.5, 30.0], "elements": "O Si O Si O O O Si Si Si Si O O O O O O O Si O O O O O O O O Si Si O O O Si Si Si Si O O O O O Si O Si Si O O Si O O O Si Si Si O O Si O O O O O O O O O O Si Si O O Si O O O O Hf O Hf O Hf O O O O O O O Hf O O O O Hf O Hf Hf Hf Hf Hf O O O O O O O O Hf Hf O O O O O O O O Hf Hf O O Hf O Hf O O Hf O Hf O Hf O O Hf O Hf O Hf Hf O Hf O O O Ac O O O Ac O Ac Y O Ac Ac O O Ac O O O O Y", "tags": "11100011011101111000110011011101001011001111000111100000000100000100000112211211111112122112122122112222121111211122211212222222211211212212112211111111111111111111", "positions_angstrom": [[8.347, 5.759, 12.445], [2.429, 1.716, 12.395], [6.967, 2.302, 10.388], [8.991, 2.382, 6.576], [5.299, 9.043, 7.476], [9.316, 6.219, 5.49], [2.697, 3.106, 13.107], [8.901, 9.938, 10.961], [4.609, 7.704, 8.059], [0.446, 4.892, 10.597], [7.07, 2.361, 12.024], [2.821, 0.319, 13.163], [9.418, 9.768, 7.838], [9.767, 7.72, 13.324], [7.245, 5.284, 10.082], [3.417, 7.397, 11.838], [4.091, 5.304, 9.941], [3.86, 3.095, 8.364], [1.38, 1.75, 6.936], [6.755, 5.609, 5.483], [1.851, 9.926, 10.186], [4.768, 7.745, 9.68], [10.026, 8.776, 5.49], [5.055, 3.831, 6.224], [6.608, 3.897, 12.368], [8.929, 0.735, 9.951], [8.08, 2.36, 7.93], [4.408, 6.624, 10.864], [9.88, 6.199, 12.822], [1.093, 5.692, 16.401], [10.437, 7.407, 7.688], [8.59, 2.246, 12.645], [5.292, 5.45, 6.157], [2.692, 6.386, 6.508], [2.528, 0.721, 9.626], [8.342, 5.941, 9.116], [5.702, 6.282, 11.829], [9.812, 5.441, 9.6], [0.071, 2.704, 6.849], [8.96, 0.892, 5.872], [1.771, 4.336, 9.857], [10.201, 2.573, 12.677], [0.533, 6.207, 11.611], [9.032, 1.685, 17.71], [9.948, 10.167, 6.34], [8.339, 5.241, 7.676], [8.464, 3.611, 5.658], [7.681, 1.436, 9.212], [9.628, 10.19, 12.349], [-0.019, 1.011, 18.147], [3.11, 1.638, 10.871], [4.161, 2.634, 6.842], [5.199, 0.071, 7.991], [8.218, 5.172, 6.056], [0.951, 0.298, 6.337], [2.693, 2.35, 6.17], [10.4, 7.28, 6.057], [2.547, 5.174, 7.601], [3.906, 0.121, 8.969], [9.926, 8.817, 10.209], [8.208, 7.57, 8.957], [5.4, 6.366, 7.524], [3.919, 6.022, 5.473], [6.625, 0.3, 8.698], [1.715, 1.569, 8.499], [10.295, 3.816, 11.611], [4.995, 1.237, 6.864], [9.597, 8.398, 8.688], [3.162, 4.442, 8.928], [3.12, 7.67, 7.402], [1.366, 6.71, 5.656], [6.987, 5.311, 11.675], [6.631, 8.486, 16.108], [1.128, 9.727, 24.227], [1.129, 6.229, 24.231], [7.501, 3.834, 19.86], [2.776, 4.532, 20.064], [1.126, 2.726, 24.227], [7.669, 7.205, 17.196], [-0.365, 6.245, 20.66], [3.915, 1.101, 19.935], [2.383, 6.61, 19.53], [8.037, 8.689, 18.541], [4.63, 6.184, 20.603], [2.339, 2.423, 20.166], [3.533, 4.479, 22.217], [9.193, 3.336, 17.85], [8.782, 4.484, 22.216], [2.278, 7.978, 23.802], [4.877, 8.016, 18.486], [-0.398, 9.726, 20.581], [8.786, 7.977, 22.218], [8.791, 6.606, 15.756], [2.275, 0.977, 23.8], [6.054, 0.98, 22.414], [0.898, 6.485, 18.115], [-0.308, 9.727, 22.698], [4.943, 6.228, 22.702], [3.756, 8.054, 19.991], [8.859, 7.798, 20.064], [8.779, 0.983, 22.215], [0.808, 4.479, 22.413], [8.819, 9.731, 24.166], [8.817, 2.731, 24.167], [6.535, 5.593, 17.576], [8.821, 6.229, 24.173], [2.694, 2.462, 16.119], [9.354, 6.297, 18.423], [0.221, 7.447, 15.29], [9.524, 4.472, 19.647], [6.058, 4.48, 22.411], [7.318, 6.567, 20.181], [0.99, 4.49, 19.164], [6.096, 3.046, 15.972], [3.529, 0.978, 22.217], [6.38, 6.228, 24.23], [3.57, 9.73, 24.175], [2.356, 10.191, 19.661], [4.355, 3.385, 16.721], [7.524, 0.979, 23.799], [7.903, 1.187, 18.875], [3.57, 6.226, 24.17], [7.529, 7.978, 23.801], [0.813, 7.978, 22.411], [2.275, 4.476, 23.801], [6.376, 2.731, 24.228], [6.06, 7.977, 22.413], [4.939, 2.73, 22.701], [6.379, 9.727, 24.228], [7.499, 1.989, 20.549], [2.003, 7.981, 14.501], [4.941, 9.728, 22.702], [4.572, 1.27, 18.132], [4.828, 9.824, 20.579], [-0.31, 2.729, 22.698], [5.425, 2.437, 20.622], [7.527, 4.479, 23.801], [0.804, 0.978, 22.41], [0.723, 0.8, 19.954], [-0.308, 6.23, 22.701], [4.196, 4.261, 18.726], [6.072, 5.246, 19.429], [3.535, 7.984, 22.22], [3.566, 2.728, 24.17], [0.856, 8.206, 17.264], [8.247, 3.779, 15.432], [3.912, 9.5, 16.21], [8.533, 1.379, 16.233], [7.419, 9.446, 11.263], [1.799, 0.018, 15.876], [10.444, 2.84, 14.254], [5.067, 9.924, 11.648], [1.853, 4.106, 14.836], [0.066, 5.475, 14.073], [4.37, 7.5, 14.87], [1.283, 8.874, 12.199], [0.811, 1.553, 12.105], [9.81, 2.562, 20.558], [7.997, 9.745, 14.101], [10.207, 9.41, 15.214], [6.259, 1.226, 12.766], [5.71, 8.858, 13.533], [3.816, 4.936, 15.652], [5.546, 9.836, 17.458]]}, "run_times": ["melt and quench of 2 cells with the learned potential PET-MAD, 64 runs (164 atoms): 2,298 to 8,428 s each on 4 vCPUs (AMD EPYC, Intel Xeon).", "r²SCAN relaxation, 128 runs (164 atoms): 363 to 3,059 s each on 16 vCPUs (AMD EPYC, Intel Xeon).", "HSE06 single point, 4 runs (164 atoms): 1,008 to 1,417 s each on 16 vCPUs (AMD EPYC, Intel Xeon)."]}